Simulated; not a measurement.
{"formula": "CaCu3Zn2", "space_group": "P6/mmm", "property": "relaxed structure and formation energy", "method": {"name": "r²SCAN", "program": "dft", "known_error": "On alloys and other crystals with few anions or none in our tests, it missed measured formation enthalpies by 0.05 eV per atom and volumes by 1.5% on average. Its competing phases and elements may have used any of our builds. Put on one zero, their energies agreed within 0.13 meV per atom in nine of ten, but about one magnetic run in fifty ended in another state."}, "notes": ["A learned potential took the relaxation's first steps, and DFT finished it. No distortion of lower symmetry was looked for, except any that an order of spins or orbitals brings, so the crystal may be unstable against one.", "The hull is built from a list of measured and predicted phases of these elements, in the same method. Most of those were relaxed by a learned potential and then loosely by DFT, which in a few left the potential's cell as it was.", "In our tests the cohesive energies of 22 transition metals missed by 0.4 eV per atom on average, and a compound carries its elements' errors in proportion.", "The states at the Fermi level are averaged over about 0.1 eV.", "The formation energy is relative to fcc Ca, fcc Cu and hcp Zn.", "Our list of phases has no other structure of this formula, so none was compared."], "values": {"formation_energy_eV_per_atom": -0.2, "energy_above_hull_meV_per_atom": 0, "cohesive_energy_eV_per_atom": 2.98, "band_gap_eV": 0.0, "states_at_fermi_level_per_eV_per_atom": 0.35, "unenhanced_sommerfeld_coefficient_mJ_per_K2_per_mol_of_atoms": 0.82, "density_g_per_cm3": 6.41, "volume_Å3_per_atom": 15.61, "magnetic_order": "none", "dimensions_of_bonding": 3, "is_polar": false, "nearest_neighbours_Å": {"Cu–Zn": 2.51, "Ca–Zn": 2.99}, "neighbours": {"Ca": "6 Zn at 2.99 Å and 12 Cu at 3.28 Å", "Cu": "4 Zn at 2.51 Å, 4 Cu at 2.59 Å and 4 Ca at 3.28 Å [icosahedron]", "Zn": "6 Cu at 2.51 Å, 3 Ca at 2.99 Å and 3 Zn at 2.99 Å"}, "lowest_mixture_of_other_formulas": [{"formula": "Ca2Cu5Zn5", "space_group": "Pmmm", "share_of_atoms": 0.5, "formation_energy_eV_per_atom": -0.22, "structure_is_from": "Alexandria"}, {"formula": "Ca2Cu7Zn3", "space_group": "P2/m", "share_of_atoms": 0.5, "formation_energy_eV_per_atom": -0.181, "structure_is_by_analogy": true}], "energy_above_that_mixture_meV_per_atom": 0}, "structure": {"cell": {"a": 5.181, "c": 4.029}, "sites": [["Ca", "1a", 0, 0, 0], ["Cu", "3g", 0.5, 0, 0.5], ["Zn", "2c", "1/3", "2/3", 0]], "relaxed_in": "r²SCAN", "before_relaxation": {"source": "a calculated one from the Alexandria database", "space_group": "P6/mmm", "cell": {"a": 5.264, "c": 4.072}, "sites": [["Ca", "1a", 0, 0, 0], ["Cu", "3g", 0.5, 0, 0.5], ["Zn", "2c", "1/3", "2/3", 0]]}}, "notes_on_the_results": {"notes": ["The relaxed crystal is itself among the listed phases, one from Alexandria.", "No lower state came from starting with parallel spins."]}, "run_times": {"relaxation_and_ground_state": ["The learned potential PET-MAD, first guess at the structure, which DFT may not use (6 atoms): 14 s on 4 vCPUs (Intel Xeon).", "r²SCAN single point, 5 runs (6 atoms): from 6 s (441 k-points, light settings) to 10 s (1,200 k-points) on 4 vCPUs (AMD EPYC), summing to 42 s.", "r²SCAN relaxation (6 atoms, 441 k-points, 4 steps): 11 s on 4 vCPUs (AMD EPYC).", "r²SCAN relaxation (6 atoms, 1,200 k-points, 6 steps): 9 s on 16 vCPUs (AMD EPYC).", "r²SCAN single point with band energies (6 atoms, 640 k-points, bands at 209 k-points): 14 s on 4 vCPUs (AMD EPYC).", "Together these used 7.8 vCPU-minutes."]}}